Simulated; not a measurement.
{"formula": "Ga3AlO6", "space_group": "R-3", "property": "point defect", "of": {"defect": "Ga vacancy", "site": ["Ga", "6c", 0, 0, 0.3213]}, "method": {"name": "r²SCAN supercell at one k-point, searched from several starting structures in PBEsol, corrected for its size, and set against HSE06's band edges, with the energies of the states that are stable or nearly so from a larger supercell of 220 atoms", "program": "VASP 6.6.1, with our DFT code for the band edges and the permittivity, and pydefect 0.10.1 for the correction", "known_error": "This sort of defect wasn't checked systematically, but donors' levels deeper than 0.1 eV were 0.4 eV from measured ones on average, and anion vacancies' 0.6 eV, and localised holes were up to 0.8 eV too deep; formation energies were 0.5 eV off for Schottky and Frenkel pairs, nearly all in halides, and a like calculation of neutral oxygen vacancies was 0.8 eV off; those tests had no larger supercell."}, "notes": ["At a charge of −1 or above, the vacancy's holes can bond the anions around it in many ways. So further starting structures brought those anions together, or moved one towards the empty site. The most promising new structures, if any, were also relaxed in r²SCAN, and count where it finds them clearly lower. A still lower one isn't ruled out.", "The remaining notes are on the crystal's structure and ground state.", "The gap in r²SCAN is typically 20 to 30% too narrow, by our tests."], "caution": "Some of these results are doubtful; see the notes after them.", "structure": {"cell": {"a": 4.929, "c": 26.675}, "sites": [["Ga", "6c", 0, 0, 0.0737], ["Ga", "6c", 0, 0, 0.1784], ["Ga", "6c", 0, 0, 0.3213], ["Al", "6c", 0, 0, 0.4258], ["O", "18f", 0.001, 0.2994, 0.3759], ["O", "18f", 0.0109, 0.6955, 0.1246]], "relaxed_in": "r²SCAN", "starting_structure": "an ordered model of a disordered alloy, made by putting other elements into a structure from the Materials Project or the Crystallography Open Database and relaxing it with the learned potential PET-OMat"}, "values": {"host_band_gap_eV": 5.28, "stable_charges": null, "transition_levels": [{"charges": "-1/-2", "above_valence_band_eV": null, "below_conduction_band_eV": null}, {"charges": "-2/-3", "above_valence_band_eV": 2.56, "below_conduction_band_eV": 2.72, "kind": "hole localised at the defect"}], "formation_energy_with_fermi_level_at_valence_band_top_eV": {"+2": 3.38, "+1": 4.49, "-1": null, "-2": 9.05, "-3": 11.61}, "formation_energy_with_fermi_level_in_mid_gap_eV": 3.69, "growth_for_these_energies": {"favours_the_defect": "most", "chemical_potentials_from_elements_at_0_K_eV": {"Ga": -3.57}, "in_equilibrium_with": ["the phases into which the crystal would decompose, in its place", "O₂ gas at 1000 K and 1 bar", "solid Ga₂O₃ from the Materials Project"]}, "opposite_growth": {"chemical_potentials_from_elements_at_0_K_eV": {"Ga": -0.18}, "in_equilibrium_with": ["the phases into which the crystal would decompose, in its place", "solid Ga₂O₃ from the Materials Project", "solid GaO from our own calculations"], "adds_to_formation_energy_eV": 3.39}, "unpaired_electrons": {"-2": 1, "-3": 0}, "capture_of_a_carrier": {"charge_before": -2, "captures": "electron", "zero_phonon_line_eV": 2.72, "relaxation_energy_eV": 1.31, "mean_phonon_energy_meV": 66, "huang_rhys_factor": 19.9, "classical_barrier_to_nonradiative_capture_eV": 0.38, "emission_peak_if_radiative_eV": 1.41, "emission_width_at_300_K_eV": 0.75}}, "ground_state": {"method": "r²SCAN", "program": "our DFT code", "energy_above_hull_meV_per_atom": 21, "magnetic_order": "none"}, "notes_on_the_results": {"notes": ["Charges from +3 to −3 were calculated, in a supercell of 80 atoms whose images lie 9.9 Å apart. There, at one mean-value k-point, away from Γ, VASP relaxed 158 defect structures with PBEsol, and then, with r²SCAN, the best at each charge that the defect held. A relaxation stops, often at its first step in the second functional, once it is predicted to gain under 4 meV more in the first or 8 meV in the second, and that gain is counted. One that runs out of steps may have up to 50 meV left. The size correction (after Kumagai and Oba) uses a static permittivity of 11.5 to 16.3 by axis. Each of three sites of Ga had its own search through the charges. The numbers here are for the site Ga3, on which the defect costs least in r²SCAN, to within 0.1 eV, in mid-gap.", "Aligned by the mean electrostatic potential, HSE06's valence-band top lies 0.82 eV below r²SCAN's, and its conduction-band bottom 0.25 eV above r²SCAN's, whose gap is 4.21 eV with the supercell's settings. Unless it is said below, a deep level stays put while those edges move, so its depth changes by that edge's shift.", "With r²SCAN, VASP also relaxed the states that are stable or nearly so in a larger supercell, of 220 atoms whose images lie 13.0 Å apart, and corrected them likewise. That changed their energies by +0.14 eV at +2, +0.09 eV at +1, −0.02 eV at −2 with the hole trapped, −0.05 eV at −2 with the hole trapped in another way and −0.15 eV at −3. The results include those changes, while the structures, the relaxation that follows a capture and any other state's energy are the first cell's. Counting from the valence-band top, the first cell alone gave (+2/+1) at 1.16 eV; (+1/−2) unsettled at 1.56 eV; (−2/−3) at 2.69 eV. Not all of that is settled. A still larger cell might move (−2/−3) and the formation energy by up to as much again, either way.", "At the level (−2/−3) the hole is localised on a single O (one with 1 Al and 2 Ga neighbours). Its energy is taken from the orbital that it empties, in the distorted cell with that orbital filled, since r²SCAN would spread it out, and moves with the valence-band top from r²SCAN to HSE06.", "At a charge of −3, its 6 nearest O (at first 1.91 to 2.07 Å away) move about 0.15 Å outwards. At a charge of +1, one O atom nearby moves 1.8 Å, into the empty site, and then has 2 O at 1.47 to 1.50 Å. At a charge of +2, with one unpaired electron and 78% of the atoms' spin on three O, one O atom nearby moves 1.9 Å, into the empty site, and then has 2 O at 1.35 to 1.46 Å. At a charge of −2 the defect has the localised hole. 75% of its orbital is on one O, with 11% on another O nearby. The first O's 2 bonds to Ga, of 1.83 to 1.91 Å, lengthen by 0.11 Å, and its bond to Al, of 1.85 Å, lengthens by 0.09 Å.", "These energies put the crystal 21 meV per atom above its competing phases of other formulas, which is within the functional's error, so it is taken as level with them, which narrows the chemical potentials' range or fixes them.", "At a charge of −2 the defect can capture an electron from the conduction-band bottom, which frees 2.72 eV. The atoms then move, by 2.1 amu^½ Å in mass-weighted distance, and give 1.31 eV to phonons, so the emission peaks at 1.41 eV. Of that relaxation, 0.43 eV is the correction for the cell's size, mostly for the ions' polarisation beyond it. The motion and its forces are only those within the cell. By the forces that set off that motion, the phonons' mean energy is 66 meV, and so the Huang–Rhys factor is 20. That makes the band 0.69 eV wide at half its height in the cold, and 0.75 eV at 300 K. The two states' parabolas cross 0.38 eV up, which is the classical barrier to capture without light. Any error in HSE06's gap passes into these energies. Stiff modes rule the phonons' mean energy, so the Huang–Rhys factor is a lower bound. In our tests in GaN, this method's emission peaks were 0.15 to 0.9 eV too low.", "The levels on the other sites are only for information, and are from r²SCAN's energies in the first supercell, counted from HSE06's valence-band top. On Ga2 it costs 0.01 eV less in mid-gap, and has (+3/+2) at 0.38 eV; (+2/+1) at 1.28 eV; (+1/−2) unsettled at 1.60 eV; (−2/−3) at 2.74 eV. On Ga1 it costs 0.28 eV more in mid-gap, and has (+2/+1) at 1.23 eV; (+1/−2) unsettled at 1.52 eV; (−2/−3) at 2.64 eV. So a lower state on another site may have been missed.", "These further numbers aren't settled. States at a charge of +3, 0 and −1 aren't counted, since this method can't put a further, loosely held hole on the same footing as the trapped first one. If they are counted, then by r²SCAN's own states, at +3, +2, +1, 0, −1, −2 and −3, without the trapped one, (+3/+2) lies 0.50 eV above the valence-band top, the metastable (0/−1) lies 1.41 eV above the valence-band top, (+1/−1) lies 1.61 eV above the valence-band top and (−1/−2) lies 1.83 eV above the valence-band top.", "With the Fermi level at the valence-band top, Al on Ga's site and a distant vacancy of Al together cost 1.4 eV less, so there this vacancy may turn into such a pair. By this method a hole also traps itself in the perfect crystal, by 0.72 eV, so no more than the rest of its depth binds it to the defect. Whether a charge more positive than −1 is stable isn't known, since that turns on an energy that this method can't give.", "These numbers aren't settled, and are only for information. The charges that came out stable are +2, +1, −2 and −3. With the Fermi level at the valence-band top, the formation energy came out at 8.80 eV or less at a charge of −1. A bound isn't a run's energy, but that of the next charge with a weakly bound carrier added. Counted from the valence-band top, the runs put the level (+2/+1) at 1.11 eV and the level (+1/−2) at 1.52 eV.", "O₂ is taken as no richer than at 1000 K and 1 bar, and all else is at 0 K. With the Fermi level less than 1.41 eV below the conduction-band bottom its energy is below zero, so it would form until it had pushed the Fermi level back.", "The size correction reaches 2.3 eV in the first supercell, so the energy at a charge of −3 is less sure. Only the nearest neighbours are listed, so longer bonds may be left out. An element's sites are numbered in the order in which the structure lists them. HSE06 often makes so wide a gap too narrow, by a few tenths of an eV or, in the widest, by over 2 eV, so levels may lie further from one edge or both than is given, and one just inside the true gap may be missed. The edges' error also passes into the formation energies of charged states, and of those with a shallow or localised carrier."]}, "run_times": {"this_property": ["Our DFT code, r²SCAN single point (20 atoms, 50 k-points): 4 s on 4 vCPUs (AMD EPYC).", "Our DFT code, HSE06 single point with band energies (20 atoms, 32 k-points, bands at 2 k-points): 32 s on 16 vCPUs (AMD EPYC).", "Our DFT code, r²SCAN single point with band energies (20 atoms, 108 k-points, bands at 4 k-points): 10 s on 4 vCPUs (AMD EPYC).", "Our DFT code, r²SCAN DFPT Γ-point phonons, permittivity and Born charges with their ground state (20 atoms, 50 k-points, further k-points of its own for the field's response): 22 s on 16 vCPUs (AMD EPYC).", "pydefect, finite-size charge corrections, 202 runs: 2 to 6 s each on 4 vCPUs, summing to 9.1 min.", "Its runs, timed or not, include those on the perfect crystal, and any on an element, but not those behind its hull of competing phases."]}}